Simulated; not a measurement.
{"formula": "TiNi2", "space_group": "I4/mmm", "property": "relaxed structure and formation energy", "method": {"name": "r²SCAN", "program": "dft", "known_error": "On alloys and other crystals with few anions or none in our tests, it missed measured formation enthalpies by 0.05 eV per atom and volumes by 1.5% on average. Its competing phases and elements may have used any of our builds. Put on one zero, their energies agreed within 0.13 meV per atom in nine of ten, but about one magnetic run in fifty ended in another state."}, "notes": ["A learned potential took the relaxation's first steps, and DFT finished it. No distortion of lower symmetry was looked for, except any that an order of spins or orbitals brings, so the crystal may be unstable against one.", "The hull is built from a list of measured and predicted phases of these elements, in the same method. Most of those were relaxed by a learned potential and then loosely by DFT, which in a few left the potential's cell as it was.", "In our tests the cohesive energies of 22 transition metals missed by 0.4 eV per atom on average, and a compound carries its elements' errors in proportion.", "The states at the Fermi level are averaged over about 0.1 eV.", "The formation energy is relative to ω-Ti (lower in r²SCAN than its usual form) and ferromagnetic fcc Ni."], "caution": "Some of these results are doubtful; see the notes after them.", "structure": {"cell": {"a": 3.036, "c": 7.918}, "sites": [["Ti", "2a", 0, 0, 0], ["Ni", "4e", 0, 0, 0.3364]], "relaxed_in": "r²SCAN", "before_relaxation": {"source": "a calculated one from the Alexandria database", "space_group": "I4/mmm", "cell": {"a": 3.07, "c": 7.97}, "sites": [["Ti", "2a", 0, 0, 0], ["Ni", "4e", 0, 0, 0.3368]]}}, "values": {"formation_energy_eV_per_atom": -0.376, "energy_above_hull_meV_per_atom": 68, "cohesive_energy_eV_per_atom": 5.04, "band_gap_eV": 0.0, "states_at_fermi_level_per_eV_per_atom": 0.78, "unenhanced_sommerfeld_coefficient_mJ_per_K2_per_mol_of_atoms": 1.83, "density_g_per_cm3": 7.52, "volume_Å3_per_atom": 12.17, "magnetic_order": "none", "dimensions_of_bonding": 3, "is_polar": false, "nearest_neighbours_Å": {"Ti–Ni": 2.51}, "neighbours": {"Ti": "10 Ni (8 at 2.51 and 2 at 2.66 Å) and 4 Ti at 3.04 Å", "Ni": "5 Ti (4 at 2.51 and 1 at 2.66 Å) and 5 Ni (4 at 2.55 and 1 at 2.59 Å)"}, "lowest_mixture_of_other_formulas": [{"formula": "TiNi3", "space_group": "P6_3/mmc", "share_of_atoms": 0.667, "formation_energy_eV_per_atom": -0.465, "structure_is_from": "the Materials Project"}, {"formula": "TiNi", "space_group": "Cmcm", "share_of_atoms": 0.333, "formation_energy_eV_per_atom": -0.4, "structure_is_from": "the Materials Project"}], "energy_above_that_mixture_meV_per_atom": 68}, "notes_on_the_results": {"notes": ["In a separate calculation of its elastic constants at 0 K, a strain lowered the structure's energy, so it came out mechanically unstable. These values are for it undistorted.", "Another structure of this formula, one built by analogy with a form of TiPd₂, in space group Immm, lies 4 meV per atom below the crystal, which counts as a tie, and has nearly the same volume.", "The relaxed crystal is itself among the listed phases, one built by analogy with a form of TiPd₂.", "No lower state came from starting with parallel or opposed spins."]}, "run_times": {"relaxation_and_ground_state": ["The learned potential PET-OMat, first guess at the structure, which DFT may not use (3 atoms): 12 s on 4 vCPUs (AMD EPYC).", "r²SCAN single point, 10 runs: from 3 s (3 atoms, 243 k-points, spin-polarised) to 7 s (6 atoms, 432 k-points, spin-polarised, light settings) on 4 vCPUs, summing to 51 s.", "r²SCAN relaxation, 2 runs (3 atoms): 5 s (972 k-points, 5 steps) and 16 s (6,561 k-points, 7 steps) on 4 vCPUs (AMD EPYC).", "r²SCAN single point with band energies (3 atoms, 1,200 k-points, bands at 460 k-points): 8 s on 4 vCPUs (Intel Xeon 6975P-C).", "Together these used 6.1 vCPU-minutes."]}}